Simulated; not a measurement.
{"formula": "Na2AgPuI6", "space_group": "R3", "property": "electric field gradients and quadrupole couplings", "method": {"name": "r²SCAN+U (U = 1 eV on Pu)", "program": "dft", "known_error": "In our tests on 74 crystals, none a known magnet or with a U, 83 quadrupole couplings lay typically 10% from the measured ones, but small ones can be far off, and in four salts with nearly degenerate d orbitals Fe's Mössbauer splittings were mostly 1.6 to 3 times too large."}, "notes": ["The gradients are for atoms at rest. Vzz is the tensor's principal value of largest size. A coupling is the size of eQVzz/h, for the isotope's tabulated quadrupole moment Q (Stone, IAEA, INDC(NDS)-0833, 2021). A site's number counts its element's sites in the structure's order.", "Spin–orbit coupling is left out, which can move the gradients at and beside Pu and I. In our tests it moved some heavy elements' by next to nothing, and Bi's in Bi₂Se₃ by over half.", "The remaining notes are on the crystal's structure and ground state.", "r²SCAN+U can choose the wrong magnetic order, or give one to a crystal that really has none."], "caution": "The crystal's structure or ground state is in some doubt; see the notes after the results.", "structure": {"cell": {"a": 7.865, "c": 21.502}, "sites": [["Na", "3a", 0, 0, 0], ["Na", "3a", 0, 0, 0.4947], ["Ag", "3a", 0, 0, 0.1911], ["Pu", "3a", 0, 0, 0.6842], ["I", "9b", 0.0264, 0.6832, 0.2617], ["I", "9b", 0.0331, 0.3435, 0.7646]], "relaxed_in": "r²SCAN+U (U = 1 eV on Pu)", "starting_structure": "a calculated one from the Alexandria database"}, "values": {"sites": {"Na1": {"Vzz_1e21_V_per_m2": 0.033, "asymmetry": 0.23, "isotope": "23Na", "quadrupole_coupling_size_MHz": 0.083, "highest_NQR_line_MHz": 0.042}, "Na2": {"Vzz_1e21_V_per_m2": 0.132, "asymmetry": 0.12, "isotope": "23Na", "quadrupole_coupling_size_MHz": 0.332, "highest_NQR_line_MHz": 0.166}, "Ag": {"Vzz_1e21_V_per_m2": -0.39, "asymmetry": 0.74}, "Pu": {"Vzz_1e21_V_per_m2": null}, "I1": {"Vzz_1e21_V_per_m2": 19.0, "asymmetry": 0.61, "isotope": "127I", "quadrupole_coupling_size_MHz": 316, "highest_NQR_line_MHz": 89.3}, "I2": {"Vzz_1e21_V_per_m2": 16.5, "asymmetry": 0.59, "isotope": "127I", "quadrupole_coupling_size_MHz": 275, "highest_NQR_line_MHz": 78.0}}}, "ground_state": {"method": "r²SCAN+U", "program": "dft", "energy_above_hull_meV_per_atom": 29, "magnetic_order": "ferromagnetic", "kind_of_order_is_decided_in_this_method": false}, "notes_on_the_results": {"notes": ["In 10²¹ V/m², Vzz comes out as +5.68 (asymmetry 0.49) at Pu. That isn't given as a value, since the f shell may be partly filled, and this calculation can't be relied on for which of its orbitals are filled.", "By Löwdin's projections, I1's p orbital along the axis of Vzz holds 1.73 electrons, and the two across it 1.85 each on average; I2's p orbital along the axis of Vzz holds 1.73 electrons, and the two across it 1.85 each on average. These counts move charge from anions to cations, so they compare only between sites with like neighbours, and to about 0.03 electron. In our tests an imbalance of under 0.2 electron followed the gradient poorly.", "The gradients are those of the magnetic state, whose order, uneven filling of the orbitals or slight distortion can give a site a gradient or an asymmetry that the structure's symmetry forbids. Where it makes a site's atoms differ, the largest is given. Vzz runs from +16.8 to +19.0 at I1 and from +13.8 to +16.5 at I2. An NQR line leaves out the hyperfine field of that order, which would split it.", "The remaining notes are on the crystal's structure and ground state.", "The ground state's moments on plutonium are the spins alone, without the orbital moments that spin–orbit coupling brings. The real moments on plutonium, and their order, may be quite different, or they may vanish.", "The magnetic order is undecided, since the lowest states are too close to rank with confidence. The spins lie 7.9 Å or more apart and hardly couple, so they would be paramagnetic at all but the lowest temperatures.", "The gap depends on the order: in r²SCAN+U and on the same k-points, another state, with opposed spins and no net moment, has a gap that is 0.10 eV wider.", "An order of the f orbitals strains the crystal by up to 0.3% and shifts atoms by up to 0.01 Å, which is averaged out in the structure that is given.", "The electrons with a U may settle in several states, and this is the lowest that a search found in this cell."]}, "run_times": {"this_property": ["r²SCAN+U single point with electric field gradients (10 atoms, 144 k-points, spin-polarised): 2.9 min on 16 vCPUs (Intel Xeon).", "r²SCAN+U single point (10 atoms, 144 k-points, spin-polarised): 63 s on 16 vCPUs (AMD EPYC).", "Together these used 62 vCPU-minutes."]}}